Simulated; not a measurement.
{"formula": "ScZr2TiO", "space_group": "P4/mmm", "property": "magnetic ground state among collinear orders", "method": {"name": "r²SCAN", "program": "dft", "known_error": "On metals with no moment on V to Ni or in an f shell in our tests, it told rightly whether a magnet has a net moment or is an antiferromagnet in 4 of 7, gave moments to 7 of 18 that have no magnetic order, and made weak magnets' moments several times too large. Its competing phases and elements may have used any of our builds. Put on one zero, their energies agreed within 0.13 meV per atom in nine of ten, but about one magnetic run in fifty ended in another state."}, "notes": ["The moments are spins alone, and a site's is that within a sphere whose radius is about 0.4 of its atom's shortest bond.", "r²SCAN can give a metal moments that are too large, or that the real one lacks, and can choose the wrong order."], "caution": "Some of these results are doubtful; see the notes after them.", "values": {"magnetic_order": "antiferromagnetic", "kind_of_order_is_decided_in_this_method": true, "net_moment_μB_per_formula_unit": 0.0, "site_moments_μB": {"Ti": [0.96, -0.96]}, "list_of_orders": [{"order": "the ground state's order (spins opposed in all of the Ti–Ti pairs at 4.30 Å and all at 4.54 Å)", "energy_meV_per_magnetic_atom": -19.8}, {"order": "spins opposed in all of the Ti–Ti pairs at 4.30 Å and half at 4.54 Å (0.7 μB on Ti)", "energy_meV_per_magnetic_atom": -6.7}, {"order": "spins opposed in none of the Ti–Ti pairs at 4.30 Å and half at 4.54 Å (0.7 μB on Ti)", "energy_meV_per_magnetic_atom": -4.4}, {"order": "no moments", "energy_meV_per_magnetic_atom": -0.7}, {"order": "parallel spins (0.8 μB on Ti)", "energy_meV_per_magnetic_atom": 0}]}, "structure": {"cell": {"a": 4.538, "c": 4.315}, "sites": [["Sc", "1a", 0, 0, 0], ["Zr", "2e", 0, 0.5, 0.5], ["Ti", "1c", 0.5, 0.5, 0], ["O", "1b", 0, 0, 0.5]], "relaxed_in": "r²SCAN", "starting_structure": "a calculated one from the Alexandria database"}, "ground_state": {"method": "r²SCAN", "program": "dft", "energy_above_hull_meV_per_atom": 92}, "notes_on_the_results": {"notes": ["By their coarse meshes of k-points, the list's energies can be several meV off.", "Spins are opposed in all of the Ti–Ti pairs at 4.31 Å and in all at 4.54 Å. The spins form alternating (111) layers, 2.6 Å apart.", "This is the lowest state found from seven collinear starts. The list's distances and energies, per Ti, are from rougher runs with fewer k-points, on the structure relaxed from parallel spins. With the two compared states relaxed and with the full k-points, this state lies 24 meV per Ti below parallel spins. The list leaves out further states, from +3.2 up."]}}